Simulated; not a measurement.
{"formula": "Sr7In3O2", "space_group": "Cmmm", "property": "surface energy and work function", "of": {"face": "(1 1 0)", "terminations": ["Sr, with In at 0.50 Å, Sr at 1.00 Å and In at 1.54 Å beneath it as cut", "In, with Sr at 0.45 Å beneath it as cut"]}, "method": {"name": "r²SCAN on a slab", "program": "dft", "known_error": "In our r²SCAN tests on four faces of Fe and Ni, work functions were 0.25 to 1.0 eV too low, and Fe's mean surface energy matched measurement; other magnets' are untested."}, "notes": ["The slab was started in the crystal's magnetic order, and no other was tried at the face.", "The surface stress is rough: in our test on one face of a metal, it went from 0.8 to 1.9 N/m with the mesh and the thickness.", "The cut breaks 17.5 Sr–In (3.64 to 3.81 Å), 2.9 Sr–O (2.55 Å) and 1.5 In–In (3.33 Å) bonds per nm², for the two new faces together.", "The slab's two sides differ, so its energy and stress are their means, and any pair of numbers is in the order of the terminations.", "The slab is bare and stoichiometric. A learned potential (PET-OMat) chose its cut and starting positions, from which r²SCAN relaxed it, with its middle held. A reconstruction may have been missed, and no other thickness was tried."], "caution": "The crystal's structure or ground state is in some doubt; see the notes after the results.", "structure": {"cell": {"a": 5.106, "b": 25.475, "c": 5.268}, "sites": [["Sr", "2a", 0, 0, 0], ["Sr", "4i", 0, 0.2015, 0], ["Sr", "4i", 0, 0.3997, 0], ["Sr", "4j", 0, 0.102, 0.5], ["In", "2c", 0.5, 0, 0.5], ["In", "4j", 0, 0.2919, 0.5], ["O", "4i", 0, 0.103, 0]], "relaxed_in": "r²SCAN", "starting_structure": "a calculated one from the Alexandria database", "slab": {"atoms": 36, "thickness_A": 15.0, "surface_cell": {"a": 5.27, "b": 12.99, "gamma": 90.0}}}, "values": {"mean_surface_energy_J_per_m2": 0.66, "work_function_eV": [2.66, 2.79], "mean_tensile_surface_stress_averaged_over_directions_N_per_m": 0.7, "outer_atoms_move_out_from_slab_middle_A": [{"Sr": 0.03}, {"In": -0.42}]}, "ground_state": {"method": "r²SCAN", "program": "dft", "energy_above_hull_meV_per_atom": 4, "magnetic_order": "ferromagnetic", "kind_of_order_is_decided_in_this_method": false}, "notes_on_the_results": {"notes": ["Another cut of this face gives 0.65 J/m².", "The remaining notes are on the crystal's structure and ground state.", "The magnetic order is undecided, since no order with opposed spins was tried. DFT often gives a metal weak moments that the real one lacks, so this one's may not be real."]}, "run_times": {"this_property": ["The learned potential PET-OMat, first guess at the structure, which DFT may not use (12 atoms): 11 s on 4 vCPUs (Intel Xeon).", "The learned potential PET-OMat, screening and relaxations of candidate slabs, 3 runs (at most 96 atoms): from 25 s (1 face) to 5.4 min (15 faces) on 16 vCPUs, summing to 9.5 min.", "r²SCAN relaxation in a fixed cell (12 atoms, 56 k-points, spin-polarised, cell with vacuum, 5 steps): 2.5 min on 4 vCPUs (Intel Xeon 6975P-C).", "r²SCAN relaxation in a fixed cell, 2 runs (spin-polarised, cell with vacuum, 5 steps): 2.3 min (24 atoms, 24 k-points) and 5.0 min (36 atoms, 21 k-points) on 16 vCPUs (AMD EPYC).", "r²SCAN relaxation in a fixed cell (72 atoms, 12 k-points, spin-polarised, cell with vacuum, 6 steps): 22 s on one H100 GPU.", "r²SCAN single point (12 atoms, 121 k-points, spin-polarised, cell with vacuum): 2.3 min on 4 vCPUs (Intel Xeon 6975P-C).", "r²SCAN single point, 8 runs (spin-polarised): from 70 s (12 atoms, 715 k-points) to 5.6 min (36 atoms, 55 k-points, cell with vacuum) on 16 vCPUs (AMD EPYC), summing to 17 min.", "r²SCAN single point (72 atoms, 30 k-points, spin-polarised, cell with vacuum): 23 s on one H100 GPU.", "r²SCAN single point (12 atoms, 726 k-points, spin-polarised): 3.1 min on 16 vCPUs (AMD EPYC).", "r²SCAN single point (12 atoms, 726 k-points, spin-polarised): 5 s on one H100 GPU.", "Together these used 10 vCPU-hours and 50 s of an H100.", "These runs were for 4 cuts of its faces together."]}}